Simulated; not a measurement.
{"material": "amorphous SiO₂/largely crystalline HfO₂ with an oxide layer of 75% V and 25% La", "family": "dipole layers between amorphous silica and largely crystalline hafnia", "design": {"dopant": "La", "codopant": "V", "share": 75}, "added_cations_1e14_per_cm2": {"La": 1.81, "V": 5.44}, "method": "Learned potentials made this structure. NEP89 quenched the two films, and PET-MAD relaxed them, and then, with every mass set to 25 u, melted the middle of the stack at 5000 K, held it at 3200 K for 4.5 ps, cooled it to 1400 K in 9 ps and then to 100 K, and relaxed it. r²SCAN at 500 eV (PAW, Γ point, dipole correction) then relaxed it for up to 12 steps, towards 0.12 eV/Å. Atoms tagged 0 stayed where the potentials put them, and those tagged 2 moved as one body. The undoped stacks' and crystalline oxides' values were calculated beforehand in the DFT code, with the same PAW files. A threshold shift is the vacuum step of a blank, which is the same stack with a layer of HfO₂, less this stack's.", "check_against_measurements": "This method missed its check: for six elements, differences between mean shifts were 0.32 V off, where 0.25 was allowed and predicting no change gives 0.44. That supports a large change's direction, and not its size. The other quantities are unchecked. No measured shift was compared for V.", "limits": "There is no silicon channel, gate metal or fixed charge, and the layer was put at the interface by hand. The potentials have no explicit long-range electrostatics. PET-MAD's energies favour large dipoles more than r²SCAN's do, so it probably exaggerates differences between layers. The slab's free faces can set its gap. The melt's height is fixed by an assumed volume for each oxide, which the added thickness mostly repeats.", "note": "This is one small glass. Its step scatters from glass to glass by 0.6 to 1.2 V, depending on the layer, so only the mean of many is a prediction. A state's shares are as the DFT code divides it among the atoms, and another division would give other shares.", "zero_of_the_shifts": "The blank only adds HfO₂ to HfO₂, which should shift nothing, yet its vacuum step lies 0.26 ± 0.05 V from that of the stack with no layer, for an unknown cause. So the zero of these shifts is unsure by about that much, and those from the blank were mostly more negative than the measured ones.", "threshold_shift_of_all_cells_V": {"mean": -0.343, "standard_error": 0.073, "cells": 127, "mean_from_the_stack_with_no_layer": -0.077}, "r2SCAN": {"vacuum_step_hafnia_less_silica_eV": -1.582, "slab_gap_eV": 2.006, "highest_filled_state_shares": {"Si": 0.0, "O": 0.94, "Hf": 0.06, "V": 0.0, "La": 0.0}, "lowest_empty_state_shares": {"Si": 0.0, "O": 0.26, "Hf": 0.03, "V": 0.71, "La": 0.0}, "threshold_shift_V": 0.177, "largest_force_left_eV_per_angstrom": 0.114, "dopants": {"La": {"effective_coordination_number": 5.86, "oxygen_bond_angstrom": 2.467, "share_of_its_oxygens_on_Si": 0.15, "share_of_its_oxygens_on_Hf": 0.38}, "V": {"effective_coordination_number": 3.86, "oxygen_bond_angstrom": 1.73, "share_of_its_oxygens_on_Si": 0.25, "share_of_its_oxygens_on_Hf": 0.5}}, "Si_O_Si_bridges": 44, "oxygens_on_one_Si": 8, "O_O_bonds": 0}, "structure_from_the_learned_potentials": {"cell_angstrom": [10.5, 10.5, 30.0], "elements": "Si O Si O O Si Si O Si O O O O Si O Si O O O O Si O Si O O Si Si Si O O O O Si O O Si O O O Si O O O Si O Si O O O O O O O Si Si O O O O O O O Si Si Si O Si O O Si O O O Hf O O O Hf Hf O Hf O O O O O O O O O O Hf O O O Hf O O O Hf O O O O O Hf O O O Hf O Hf O Hf Hf O Hf O O O O O Hf Hf O Hf Hf O O O Hf O Hf Hf O O Hf O O O Hf O Hf Hf O V O O O V O O V O V V O La O O O O O V O O La O O O", "tags": "00001100011011111111101000011110101011010100110101001100111000000000110012211121221212212221111111212211222122122122121112221111221221122122211111111111111111111111111111", "positions_angstrom": [[4.75, 7.036, 8.745], [2.42, 5.132, 5.999], [0.911, 1.338, 6.264], [9.968, 1.146, 5.495], [9.085, 9.088, 14.706], [7.334, 5.628, 9.421], [4.015, 5.354, 6.376], [6.361, 6.863, 8.955], [9.177, 10.267, 5.928], [10.261, 8.508, 9.89], [6.029, 0.402, 11.906], [8.077, 5.046, 8.097], [0.711, 7.964, 14.017], [4.529, 0.549, 11.308], [6.624, 4.406, 10.312], [2.232, 7.502, 13.612], [2.05, 4.652, 10.906], [0.418, 9.862, 12.124], [4.625, 0.991, 9.731], [2.254, 8.572, 9.521], [1.291, 4.655, 9.428], [4.184, 5.686, 7.985], [3.151, 8.289, 10.838], [8.884, 2.545, 8.209], [4.571, 6.675, 5.588], [6.017, 2.934, 6.351], [1.333, 4.062, 6.592], [7.441, 0.838, 11.24], [2.347, 7.561, 11.998], [7.845, 4.904, 12.514], [3.752, 9.665, 11.386], [9.097, 10.41, 7.568], [0.558, 4.445, 11.622], [2.568, 8.235, 5.607], [0.572, 3.421, 12.863], [8.727, 3.839, 7.236], [8.431, 10.076, 11.455], [7.203, 1.05, 9.651], [7.56, 3.459, 6.147], [8.727, 6.165, 11.961], [10.188, 4.301, 6.599], [7.779, 2.358, 11.778], [1.618, 2.688, 5.758], [0.97, 7.788, 8.96], [1.035, 6.198, 9.038], [9.94, 9.818, 10.824], [4.386, 8.223, 7.684], [3.247, 8.464, 14.399], [6.209, 0.022, 7.603], [10.032, 0.694, 9.95], [0.701, 8.116, 7.426], [10.209, 9.089, 5.407], [10.423, 4.025, 10.142], [4.499, 2.536, 13.46], [6.171, 10.5, 5.973], [0.667, 1.459, 7.863], [8.433, 6.309, 10.383], [3.814, 1.634, 12.294], [4.258, 7.267, 10.25], [5.818, 1.536, 5.512], [7.659, 10.104, 5.398], [1.819, 3.884, 8.114], [4.148, 8.184, 6.062], [5.887, 1.155, 8.713], [1.2, 8.951, 6.121], [4.926, 4.071, 5.959], [9.696, 1.158, 8.454], [5.078, 9.391, 5.472], [10.3, 5.771, 12.16], [6.935, 3.773, 11.809], [1.77, 10.483, 6.133], [5.759, 2.565, 7.922], [0.684, 2.656, 15.315], [4.375, 2.343, 24.178], [0.375, 9.346, 22.59], [4.304, 5.22, 18.979], [3.437, 1.2, 17.081], [5.602, 9.322, 20.391], [7.041, 7.592, 23.075], [5.017, 3.366, 17.045], [4.378, 5.841, 24.177], [3.232, 0.593, 24.6], [8.879, 6.932, 17.317], [5.674, 7.591, 24.548], [1.453, 9.438, 18.99], [0.377, 5.845, 22.59], [5.626, 9.345, 22.592], [1.545, 5.935, 18.952], [0.422, 4.092, 24.545], [8.151, 2.342, 22.786], [8.153, 5.843, 22.785], [8.903, 5.118, 16.154], [6.749, 7.582, 21.034], [8.351, 7.519, 12.724], [6.543, 4.114, 20.926], [5.594, 6.032, 20.546], [6.963, 2.417, 18.982], [9.359, 9.451, 17.745], [8.482, 4.093, 24.598], [0.221, 5.96, 20.488], [5.623, 2.344, 22.591], [3.233, 7.594, 24.599], [1.629, 4.113, 20.873], [4.061, 9.464, 18.736], [0.372, 2.342, 22.587], [9.627, 2.342, 24.174], [3.231, 4.093, 24.602], [7.075, 4.5, 16.961], [5.673, 4.092, 24.547], [9.63, 9.342, 24.178], [6.789, 0.489, 20.985], [9.626, 5.842, 24.175], [0.425, 0.594, 24.547], [7.96, 4.062, 19.035], [1.79, 4.093, 23.074], [2.903, 9.344, 22.788], [2.91, 0.697, 19.279], [5.626, 5.842, 22.59], [8.805, 3.599, 14.708], [9.634, 7.591, 20.151], [9.445, 4.084, 17.748], [8.484, 0.595, 24.602], [4.377, 9.343, 24.176], [7.04, 0.593, 23.076], [1.401, 2.284, 18.898], [0.034, 9.381, 20.449], [1.753, 4.475, 15.113], [9.528, 4.119, 20.393], [2.9, 2.344, 22.789], [2.904, 5.842, 22.788], [2.528, 4.032, 18.96], [5.673, 0.594, 24.549], [1.79, 0.592, 23.073], [2.739, 7.823, 19.143], [9.613, 0.641, 20.308], [8.152, 9.343, 22.794], [1.792, 7.593, 23.073], [1.622, 0.662, 20.945], [8.483, 7.59, 24.601], [0.424, 7.594, 24.546], [7.039, 4.093, 23.073], [2.634, 3.901, 16.816], [5.694, 2.134, 20.479], [0.176, 2.276, 20.494], [9.582, 1.026, 13.757], [5.582, 5.157, 17.54], [0.955, 10.218, 15.084], [2.447, 5.96, 14.059], [7.703, 6.391, 14.985], [10.028, 2.592, 14.119], [0.304, 5.665, 15.768], [4.288, 7.572, 20.432], [8.024, 8.461, 17.676], [5.604, 3.48, 12.728], [7.615, 7.931, 14.332], [10.455, 9.749, 13.89], [1.556, 7.614, 20.956], [0.527, 8.063, 16.492], [4.979, 1.703, 14.819], [7.121, 8.709, 16.241], [2.706, 7.696, 17.159], [6.074, 8.346, 14.012], [4.354, 0.492, 20.644], [3.95, 2.493, 16.14], [3.362, 3.321, 14.37], [5.172, 6.373, 16.569], [4.579, 8.797, 16.079], [6.84, 8.924, 18.845], [6.741, 5.787, 18.892], [3.899, 2.616, 19.518]]}, "structure_after_r2SCAN": {"cell_angstrom": [10.5, 10.5, 30.0], "elements": "Si O Si O O Si Si O Si O O O O Si O Si O O O O Si O Si O O Si Si Si O O O O Si O O Si O O O Si O O O Si O Si O O O O O O O Si Si O O O O O O O Si Si Si O Si O O Si O O O Hf O O O Hf Hf O Hf O O O O O O O O O O Hf O O O Hf O O O Hf O O O O O Hf O O O Hf O Hf O Hf Hf O Hf O O O O O Hf Hf O Hf Hf O O O Hf O Hf Hf O O Hf O O O Hf O Hf Hf O V O O O V O O V O V V O La O O O O O V O O La O O O", "tags": "00001100011011111111101000011110101011010100110101001100111000000000110012211121221212212221111111212211222122122122121112221111221221122122211111111111111111111111111111", "positions_angstrom": [[4.75, 7.036, 8.745], [2.42, 5.132, 5.999], [0.911, 1.338, 6.264], [9.968, 1.146, 5.495], [9.135, 9.086, 14.621], [7.352, 5.641, 9.416], [4.015, 5.354, 6.376], [6.361, 6.863, 8.955], [9.177, 10.267, 5.928], [10.252, 8.496, 9.868], [6.057, 0.401, 11.889], [8.077, 5.046, 8.097], [0.764, 7.894, 13.988], [4.555, 0.532, 11.288], [6.667, 4.418, 10.316], [2.299, 7.45, 13.59], [2.185, 4.732, 10.886], [0.467, 9.802, 12.074], [4.624, 0.966, 9.715], [2.254, 8.574, 9.522], [1.345, 4.658, 9.448], [4.184, 5.686, 7.985], [3.164, 8.289, 10.827], [8.884, 2.545, 8.209], [4.571, 6.675, 5.588], [6.017, 2.934, 6.351], [1.333, 4.062, 6.592], [7.473, 0.824, 11.219], [2.385, 7.544, 11.985], [7.996, 4.86, 12.473], [3.777, 9.651, 11.392], [9.097, 10.41, 7.568], [0.742, 4.508, 11.678], [2.568, 8.235, 5.607], [0.822, 3.587, 13.019], [8.727, 3.839, 7.236], [8.451, 10.052, 11.44], [7.21, 1.04, 9.638], [7.56, 3.459, 6.147], [8.83, 6.15, 11.912], [10.188, 4.301, 6.599], [7.856, 2.332, 11.739], [1.618, 2.688, 5.758], [0.97, 7.788, 8.96], [1.019, 6.19, 9.044], [9.953, 9.802, 10.803], [4.386, 8.223, 7.684], [3.263, 8.424, 14.422], [6.209, 0.022, 7.603], [10.04, 0.688, 9.948], [0.701, 8.116, 7.426], [10.209, 9.089, 5.407], [10.558, 3.963, 10.258], [4.628, 2.487, 13.409], [6.171, 10.5, 5.973], [0.667, 1.459, 7.863], [8.488, 6.308, 10.346], [3.862, 1.636, 12.258], [4.266, 7.268, 10.246], [5.818, 1.536, 5.512], [7.659, 10.104, 5.398], [1.819, 3.884, 8.114], [4.148, 8.184, 6.062], [5.887, 1.155, 8.713], [1.2, 8.951, 6.121], [4.926, 4.071, 5.959], [9.696, 1.158, 8.454], [5.078, 9.391, 5.472], [10.415, 5.824, 12.121], [7.038, 3.76, 11.782], [1.77, 10.483, 6.133], [5.759, 2.565, 7.922], [0.782, 2.526, 15.318], [4.659, 2.072, 24.117], [0.658, 9.075, 22.529], [4.555, 4.99, 18.924], [3.64, 1.007, 16.998], [5.858, 9.073, 20.34], [7.324, 7.322, 23.014], [5.167, 3.212, 17.0], [4.661, 5.57, 24.116], [3.515, 0.322, 24.539], [9.045, 6.877, 17.214], [5.958, 7.32, 24.487], [1.689, 9.164, 18.909], [0.66, 5.574, 22.529], [5.909, 9.074, 22.531], [1.822, 5.668, 18.908], [0.706, 3.821, 24.484], [8.434, 2.072, 22.726], [8.437, 5.572, 22.724], [9.083, 5.054, 16.111], [7.02, 7.321, 20.97], [8.437, 7.5, 12.675], [6.83, 3.85, 20.859], [5.86, 5.787, 20.492], [7.229, 2.158, 18.899], [9.567, 9.384, 17.61], [8.765, 3.822, 24.537], [0.493, 5.68, 20.422], [5.906, 2.073, 22.53], [3.517, 7.323, 24.538], [1.908, 3.846, 20.809], [4.3, 9.218, 18.661], [0.655, 2.071, 22.526], [9.91, 2.071, 24.114], [3.514, 3.822, 24.542], [7.285, 4.256, 16.889], [5.956, 3.821, 24.486], [9.913, 9.071, 24.117], [7.059, 0.232, 20.925], [9.91, 5.571, 24.114], [0.708, 0.323, 24.486], [8.198, 3.818, 18.989], [2.074, 3.822, 23.013], [3.187, 9.073, 22.727], [3.176, 0.456, 19.212], [5.909, 5.571, 22.529], [8.928, 3.533, 14.67], [9.936, 7.328, 20.081], [9.678, 4.084, 17.716], [8.767, 0.324, 24.541], [4.661, 9.072, 24.116], [7.324, 0.322, 23.016], [1.659, 2.024, 18.842], [0.323, 9.112, 20.413], [1.877, 4.364, 15.003], [9.794, 3.822, 20.335], [3.184, 2.073, 22.728], [3.188, 5.571, 22.727], [2.79, 3.77, 18.875], [5.957, 0.324, 24.488], [2.073, 0.321, 23.012], [2.991, 7.555, 19.084], [9.896, 0.365, 20.27], [8.436, 9.072, 22.733], [2.075, 7.322, 23.013], [1.904, 0.382, 20.882], [8.766, 7.319, 24.54], [0.708, 7.323, 24.485], [7.323, 3.822, 23.013], [2.765, 3.685, 16.732], [5.972, 1.874, 20.41], [0.444, 2.005, 20.444], [9.729, 1.008, 13.631], [5.826, 4.951, 17.487], [1.03, 10.166, 15.04], [2.551, 5.905, 14.001], [7.864, 6.325, 14.934], [10.167, 2.546, 14.098], [0.47, 5.574, 15.707], [4.564, 7.327, 20.351], [8.232, 8.4, 17.555], [5.714, 3.457, 12.698], [7.697, 7.86, 14.287], [10.534, 9.688, 13.844], [1.841, 7.35, 20.899], [0.76, 7.995, 16.43], [5.116, 1.618, 14.731], [7.249, 8.63, 16.159], [2.913, 7.465, 17.104], [6.126, 8.189, 13.973], [4.623, 0.238, 20.576], [4.086, 2.355, 16.088], [3.521, 3.263, 14.339], [5.418, 6.198, 16.552], [4.737, 8.636, 16.042], [7.093, 8.734, 18.792], [7.007, 5.545, 18.849], [4.169, 2.363, 19.459]]}, "run_times": ["melt and quench of 2 cells with the learned potential PET-MAD, 64 runs (170 atoms): 3,049 to 9,246 s each on 4 vCPUs (AMD EPYC).", "r²SCAN relaxation, 128 runs (170 atoms): 120 to 1,245 s each on 16 vCPUs (AMD EPYC, Intel Xeon).", "HSE06 single point, 4 runs (170 atoms): 857 to 1,393 s each on 16 vCPUs (AMD EPYC, Intel Xeon)."]}